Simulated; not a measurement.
{"formula": "Cm2Sn2O7", "space_group": "Fd-3m", "property": "refractive index and optical absorption", "method": {"name": "r²SCAN by independent particles, moved to HSE06's gap, without excitons, local fields, phonons or spin–orbit coupling", "program": "dft", "known_error": "We have no test on magnets, and in our tests on 54 other crystals with direct gaps over 1.2 eV, it missed the refractive index measured below the gap by 3% on average."}, "notes": ["In a magnet one shift for all transitions is crude, and those within an ion's own shell, which colour many such crystals, are missing. If p, d or f levels of Cm form a band edge, spin–orbit coupling mixes them, which can brighten a weak or forbidden transition, though not one that parity forbids, and can shrink the spread between polarisations. r²SCAN misplaces the f levels of Cm, so the transitions from or to them are unreliable.", "Spin–orbit coupling, which is left out, narrows the band gap by an estimated 0.37 eV, and may move the onsets by as much. A solar cell's efficiency could be far from this one.", "The onsets share the error of HSE06's gap. We have no test on such magnets, and in our tests on four magnetic dioxides of actinides HSE06 missed the measured gap by 0.3 eV on average.", "The remaining notes are on the crystal's structure and ground state.", "Nearly all the compounds of Cm from which the hull is built are copies of like elements' compounds, so a missing competing phase is likelier than usual.", "The gap in r²SCAN is typically 20 to 30% too narrow, by our tests.", "With spin–orbit coupling a gap in r²SCAN is usually too narrow, so it needn't be nearer the real one than the gap without.", "r²SCAN can choose the wrong magnetic order, or give one to a crystal that really has none."], "caution": "Some of these results are doubtful; see the notes after them.", "structure": {"origin_choice": 2, "cell": {"a": 10.583}, "sites": [["Cm", "16c", 0, 0, 0], ["Sn", "16d", 0.5, 0.5, 0.5], ["O", "8a", 0.125, 0.125, 0.125], ["O", "48f", 0.4169, 0.125, 0.125]], "relaxed_in": "r²SCAN", "starting_structure": "a guess, made by putting other elements into another crystal's structure, with its cell estimated from like compounds, by learned potentials and a fit to DFT's volumes"}, "values": {"refractive_index_at_long_wavelengths": 2.02, "electronic_permittivity": 4.09, "refractive_index_at_589_nm": 2.06, "abbe_number": 37, "onset_of_direct_absorption_at_1_per_μm_eV": 4.42, "onset_above_band_gap_eV": 0.88, "onset_of_direct_absorption_at_10_per_μm_eV": 5.41, "direct_absorption_at_589_nm_per_μm": 0, "efficiency_of_an_ideal_solar_cell_0.5_μm_thick_by_direct_absorption_percent": 0.0}, "ground_state": {"method": "r²SCAN", "program": "dft", "energy_above_hull_meV_per_atom": 0, "magnetic_order": "antiferromagnetic"}, "notes_on_the_results": {"notes": ["Every transition is moved up by 1.29 eV, which makes the least direct gap 3.74 eV, as in HSE06. The band gap in HSE06 is 3.54 eV, and without phonons nothing is absorbed between the two.", "The transition across r²SCAN's least direct gap, at Γ, is weak: its Kane energy 2|p|²/m is 0.15 eV, as a mean over polarisations. The first transition at that point whose mean Kane energy is 1 eV or more lies 1.63 eV higher.", "Direct absorption that is under 1 per μm, but can still matter in a thick piece, begins at the least direct gap of 3.74 eV.", "Some polarisation reaches 1 per μm at 4.34 eV, and at 4.46 eV all of them do, a spread of 0.12 eV.", "Up to 11 eV, the mean ε₂, smoothed by 0.1 eV, has peaks of 4.6 at 7.5 eV, 4.3 at 8.2 eV and 4.5 at 9.6 eV.", "The order of its spins splits polarisations that the given structure makes alike, so the spread of the onsets is unsure, and the birefringence may owe something to that order."]}, "run_times": {"this_property": ["HSE06 single point with band energies (22 atoms, 3×3×3 k-mesh, bands at 5 k-points, spin-polarised): 3.9 min on 16 vCPUs (Intel Xeon).", "r²SCAN single point with independent-particle optics, 2 runs (22 atoms, 5×5×5 k-mesh, spin-polarised): 68 s (1 k-point for the optics, 80 empty bands) and 11 min (113 empty bands, k·p interpolation between the k-points) on 16 vCPUs (Intel Xeon).", "Together these used 4.3 vCPU-hours."]}}